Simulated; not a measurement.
{"material": "amorphous Si₈₇Al₁₃ oxynitride with 18% N", "family": "silicate glasses and oxynitrides", "design": {"base": "Si", "second": "Al", "second_percent": 13, "third": null, "third_percent": 0, "fourth": null, "fourth_percent": 0, "nitrogen": 18}, "nominal_atomic_percent": {"Al": 4.68, "N": 11.51, "O": 52.45, "Si": 31.35}, "method": "One cell of this glass, which learned potentials quenched from the melt and DFT then relaxed. One cell's values scatter about the glass's. Springs kept the hot anions from pairing. So fast a quench leaves more disorder than a real glass has, and the composition may really crystallise or unmix. VASP then calculated the cells in r²SCAN+rVV10 at one k-point, without spin. A cell counts as relaxed if no force is over 0.15 eV/Å. A learned potential proposes how the ions follow a strain or a field, and directions in which it slides are pinned. That can leave one cell's modulus a fifth too high. The moduli are Voigt's averages, an upper bound. Neighbours are counted within 1.32 times the cation's usual distance to its three nearest anions, and their means are over the cations. The mean bond length averages each kind of bond's median. The formation energy is from the elements' crystals and molecules, whose runs had their own cutoff and k-meshes, with no correction. The electrons' responses are plain r²SCAN's. The spectrum is of independent electrons on a finer mesh, with the empty bands raised by HSE06's shift. Tauc's line is fitted where α is 30,000 to 200,000 per cm, and no gap is given where it ends well below the cells' lowest transitions. The index is at 633 nm, from ε∞ in a finite field, with that spectrum's dispersion.", "check_against_measurements": {"summary": "Against measurements on dense films and bulk glasses of oxides and oxynitrides, this method's mean error, and its root-mean-square error in a change, were: density 1% low and 5% (45 cases); Young's modulus 18% low and 21% (29 cases); index 1% high and 3% (34 cases); dielectric constant κ 3% low and 37% (76 cases); Tauc gap 13% low and 23% (31 cases, and 1 with no value). Over amorphous materials of all sorts, they were 1% high and 2% for 50 bond lengths, and 1% high and 13% for 53 coordination numbers. No formation energy or thermal conductivity was compared.", "properties": {"density": {"bar": "met", "least_change_taken_as_resolved": "12%"}, "Young's modulus": {"bar": "missed, with an error in a change of 21% (23% among films), against a bar of 11% and 64% for predicting no change", "least_change_taken_as_resolved": "26%"}, "refractive index": {"bar": "missed, with an error in a change of 4.1% among films, against a bar of 3.5% and 19% for predicting no change", "least_change_taken_as_resolved": "7%"}, "dielectric constant κ": {"bar": "missed, with an error in a change of 37% (45% among films), against a bar of 15% and 90% for predicting no change", "least_change_taken_as_resolved": "57%"}, "Tauc gap": {"bar": "missed, with an error in a change of 23%, against a bar of 9% and 39% for predicting no change", "least_change_taken_as_resolved": "26%"}, "mean bond length": {"bar": "missed, with an error in a change of 2.7% among films, against a bar of 2% and 22% for predicting no change", "least_change_taken_as_resolved": "4%"}, "mean coordination number": {"bar": "missed, with an error in a change of 13% (15% among films), against a bar of 10% and 69% for predicting no change", "least_change_taken_as_resolved": "17%"}}}, "atoms_in_the_cell": {"Al": 5, "N": 11, "O": 53, "Si": 31}, "density_g_per_cm3": 2.609, "youngs_modulus_gpa": 120.523, "mean_coordination": 4.056, "mean_bond_length_angstrom": 1.667, "formation_energy_ev_per_atom": -2.598, "static_dielectric_constant": 5.334, "refractive_index": 1.612, "tauc_gap_ev": 6.276, "bulk_modulus_gpa": 80.948, "shear_modulus_gpa": 48.138, "electronic_dielectric_constant": 2.56, "hse06_gap_between_levels_at_gamma_ev": 5.212, "failures": [], "structure_from_the_learned_potential": {"cubic_cell_side_angstrom": 10.862, "positions_angstrom": {"Al": [[8.056, 6.151, 6.193], [3.078, 0.536, 3.991], [3.076, 10.286, 1.029], [4.958, 0.113, 6.592], [0.427, 1.49, 0.497]], "N": [[5.572, 5.671, 0.93], [1.974, 10.475, 5.141], [2.775, 10.004, 2.788], [0.233, 8.315, 6.799], [4.469, 3.834, 2.7], [1.618, 7.543, 4.418], [0.177, 9.715, 9.232], [9.799, 0.886, 3.637], [1.494, 3.065, 6.613], [8.741, 0.234, 8.424], [10.812, 10.65, 1.105]], "O": [[8.8, 9.141, 10.489], [6.705, 7.234, 6.019], [8.633, 9.693, 2.276], [2.232, 0.907, 0.337], [3.917, 6.388, 2.954], [4.628, 6.663, 7.552], [10.666, 2.683, 1.816], [0.474, 5.566, 5.897], [2.534, 4.824, 4.541], [2.899, 6.459, 0.294], [6.321, 0.955, 7.251], [8.48, 3.189, 3.272], [6.272, 4.641, 7.473], [5.045, 9.25, 6.637], [0.492, 0.566, 7.3], [0.083, 3.377, 4.364], [6.523, 5.234, 3.404], [2.851, 2.453, 9.009], [2.385, 9.658, 7.705], [9.062, 9.897, 5.573], [0.095, 9.306, 3.443], [4.409, 5.103, 9.484], [8.966, 7.281, 1.455], [6.311, 2.816, 4.534], [10.682, 1.538, 9.745], [10.519, 5.209, 2.49], [6.638, 8.597, 0.968], [4.144, 2.558, 0.387], [1.7, 7.428, 8.976], [8.639, 5.563, 7.746], [3.933, 3.933, 7.176], [10.662, 5.156, 0.175], [2.128, 9.126, 0.061], [5.386, 1.312, 2.495], [8.043, 2.863, 8.208], [4.633, 10.182, 0.287], [6.529, 3.142, 1.015], [0.323, 7.765, 0.346], [3.302, 1.076, 6.983], [7.207, 0.319, 4.25], [8.139, 4.698, 5.307], [9.42, 7.287, 5.491], [4.115, 7.195, 5.247], [7.218, 4.752, 9.808], [6.554, 9.601, 9.367], [8.633, 1.562, 6.068], [2.613, 2.184, 3.605], [4.873, 7.727, 10.123], [4.718, 0.661, 4.848], [1.96, 4.388, 2.14], [1.388, 3.171, 0.158], [8.255, 4.934, 1.241], [8.518, 8.536, 7.831]], "Si": [[0.337, 9.412, 0.035], [6.902, 4.634, 0.487], [8.14, 9.604, 9.032], [5.638, 9.072, 10.621], [9.593, 5.805, 1.304], [5.197, 7.663, 6.382], [8.234, 8.659, 1.105], [1.14, 8.737, 8.175], [1.83, 7.499, 10.589], [9.968, 2.583, 3.347], [2.724, 2.352, 10.572], [2.888, 3.708, 3.239], [1.932, 0.038, 6.735], [5.128, 2.674, 1.641], [7.847, 1.42, 7.511], [10.463, 0.4, 8.669], [5.143, 5.386, 2.556], [7.366, 4.013, 4.132], [0.336, 7.122, 5.547], [8.695, 0.458, 4.899], [4.462, 6.249, 10.625], [7.66, 4.433, 8.295], [4.793, 5.097, 7.901], [2.848, 2.75, 7.424], [0.568, 4.227, 1.338], [9.435, 8.659, 6.504], [3.019, 6.536, 4.31], [1.014, 4.089, 5.485], [1.668, 9.305, 3.914], [10.077, 10.38, 2.607], [5.983, 1.322, 4.021]]}}, "structure_relaxed_by_dft": {"cubic_cell_side_angstrom": 10.851, "positions_angstrom": {"Al": [[8.055, 6.153, 6.171], [3.086, 0.524, 3.984], [3.068, 10.28, 1.019], [4.948, 0.124, 6.595], [0.421, 1.494, 0.494]], "N": [[5.563, 5.662, 0.929], [1.982, 10.458, 5.136], [2.774, 9.991, 2.779], [0.24, 8.299, 6.789], [4.472, 3.822, 2.701], [1.609, 7.524, 4.407], [0.172, 9.705, 9.221], [9.799, 0.887, 3.642], [1.478, 3.044, 6.612], [8.725, 0.24, 8.422], [10.8, 10.646, 1.109]], "O": [[8.79, 9.149, 10.489], [6.703, 7.234, 6.006], [8.615, 9.693, 2.284], [2.222, 0.907, 0.335], [3.911, 6.378, 2.953], [4.634, 6.657, 7.546], [10.658, 2.689, 1.813], [0.473, 5.555, 5.896], [2.528, 4.807, 4.545], [2.883, 6.434, 0.301], [6.308, 0.972, 7.25], [8.471, 3.183, 3.263], [6.269, 4.625, 7.465], [5.04, 9.25, 6.627], [0.486, 0.558, 7.285], [0.089, 3.379, 4.35], [6.513, 5.228, 3.409], [2.86, 2.438, 8.993], [2.389, 9.66, 7.708], [9.059, 9.887, 5.573], [0.095, 9.289, 3.444], [4.396, 5.088, 9.469], [8.949, 7.285, 1.461], [6.305, 2.807, 4.532], [10.679, 1.543, 9.73], [10.523, 5.225, 2.498], [6.617, 8.591, 0.961], [4.137, 2.551, 0.389], [1.705, 7.419, 8.967], [8.635, 5.574, 7.724], [3.93, 3.925, 7.152], [10.643, 5.157, 0.177], [2.12, 9.114, 0.062], [5.391, 1.3, 2.487], [8.047, 2.871, 8.219], [4.619, 10.183, 0.264], [6.529, 3.138, 1.0], [0.313, 7.753, 0.35], [3.303, 1.076, 6.971], [7.209, 0.314, 4.252], [8.139, 4.691, 5.303], [9.413, 7.278, 5.478], [4.103, 7.186, 5.249], [7.225, 4.782, 9.798], [6.541, 9.578, 9.345], [8.625, 1.573, 6.068], [2.611, 2.166, 3.595], [4.848, 7.716, 10.113], [4.716, 0.657, 4.849], [1.967, 4.379, 2.139], [1.389, 3.179, 0.151], [8.249, 4.931, 1.26], [8.52, 8.525, 7.832]], "Si": [[0.326, 9.404, 0.036], [6.903, 4.639, 0.486], [8.13, 9.598, 9.023], [5.621, 9.063, 10.601], [9.583, 5.813, 1.315], [5.194, 7.662, 6.373], [8.21, 8.66, 1.112], [1.143, 8.729, 8.169], [1.824, 7.485, 10.583], [9.96, 2.58, 3.346], [2.719, 2.351, 10.556], [2.892, 3.694, 3.238], [1.932, 0.042, 6.723], [5.131, 2.667, 1.636], [7.838, 1.432, 7.514], [10.448, 0.401, 8.658], [5.138, 5.381, 2.554], [7.359, 4.005, 4.13], [0.335, 7.107, 5.536], [8.696, 0.462, 4.904], [4.448, 6.232, 10.616], [7.663, 4.442, 8.287], [4.789, 5.086, 7.886], [2.845, 2.745, 7.409], [0.572, 4.229, 1.335], [9.433, 8.647, 6.501], [3.01, 6.525, 4.307], [1.013, 4.078, 5.487], [1.673, 9.293, 3.907], [10.068, 10.368, 2.608], [5.978, 1.31, 4.019]]}}, "run_times": ["melt and quench on the learned potential PET-MAD-S 1.6 (with VASP's single points, to correct its pressure), 6 runs (97 to 100 atoms): 7,084 to 8,339 s each on 4 vCPUs (AMD EPYC).", "r²SCAN+rVV10 relaxation in VASP, 6 runs (97 to 100 atoms): 214 to 1,899 s each on 16 vCPUs (AMD EPYC).", "r²SCAN response to a field in VASP, 4 runs (97 to 100 atoms): 757 to 1,329 s each on 16 vCPUs (AMD EPYC, Intel Xeon).", "r²SCAN+rVV10 force constants in VASP, 4 runs (97 to 100 atoms): 547 to 1,158 s each on 16 vCPUs (AMD EPYC).", "r²SCAN+rVV10 elastic constants in VASP, 6 runs (97 to 100 atoms): 609 to 1,145 s each on 16 vCPUs (AMD EPYC).", "HSE06 levels in VASP, 4 runs (97 to 100 atoms): 92 to 154 s each on 16 vCPUs (AMD EPYC, Intel Xeon).", "r²SCAN optical spectrum in VASP, 4 runs (97 to 100 atoms): 398 to 680 s each on 16 vCPUs (AMD EPYC, Intel Xeon)."]}